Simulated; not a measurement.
{"formula": "Sr2Ge3O8", "space_group": "C2/m", "property": "core-level binding energy in X-ray photoemission", "of": {"line": "Sr 3d5/2"}, "method": {"name": "HSE06 without the valence electrons' spin–orbit coupling, with a core electron taken out of one atom in a supercell of 78 atoms, and the valence electrons relaxed (ΔSCF)", "program": "dft", "known_error": "In our tests without moments, this calculation in HSE06 put 15 measured lines of elements past Ti too low by 0.4 to 2.8 eV, so only differences between one element's crystals should be set against measurements."}, "notes": ["The hole leaves the supercell charged. The DFT code adds 0.61 eV for its periodic images, with the electrons' permittivity of 3.2 to 3.5 that it gives in r²SCAN.", "Counted from the valence band's top, an energy tells as much of that top as of the atom's charge, and a spectrum that is counted from the Fermi level would lie higher.", "The energies are the calculation's own, with no measured line to set their scale. In the supercell, the DFT code's search for a lower state of the electrons was off. Satellites, vibrations and surfaces are left out.", "The remaining notes are on the crystal's structure and ground state.", "The gap in r²SCAN is typically 20 to 30% too narrow, by our tests."], "values": {"binding_energy_from_the_valence_band_top_eV": 129.07, "counted_from": "the valence band's top"}, "structure": {"cell": {"a": 11.768, "b": 5.973, "c": 4.969, "beta": 109.83}, "sites": [["Sr", "4i", 0.2778, 0, 0.8312], ["Ge", "2a", 0, 0, 0], ["Ge", "4h", 0, 0.2639, 0.5], ["O", "4i", 0.0936, 0, 0.3969], ["O", "4i", 0.3983, 0, 0.5256], ["O", "8j", 0.0904, 0.218, 0.8828]], "relaxed_in": "r²SCAN", "starting_structure": "a calculated one from the Alexandria database"}, "ground_state": {"method": "r²SCAN", "program": "dft", "energy_above_hull_meV_per_atom": 51, "magnetic_order": "none"}, "notes_on_the_results": {"notes": ["The same calculation in plain r²SCAN gives 131.23 eV. Part of that difference is the core's own, and alike in all of the element's crystals."]}, "run_times": {"this_property": ["HSE06 single point (13 atoms, 30 k-points): 12 s on 16 vCPUs (AMD EPYC).", "r²SCAN DFPT permittivity and Born charges with their ground state (13 atoms, 60 k-points, further k-points of its own for the field's response): 12 s on 16 vCPUs (AMD EPYC).", "pydefect, image-charge correction: 1 s on 4 vCPUs (AMD EPYC).", "HSE06 ΔSCF core-level binding energy from a ground state and a spin-polarised core-hole run (78 atoms, 5 k-points): 34 min on 16 vCPUs (AMD EPYC).", "r²SCAN single point (13 atoms, 30 k-points): 9 s on 4 vCPUs (AMD EPYC).", "r²SCAN ΔSCF core-level binding energy from a ground state and a spin-polarised core-hole run (78 atoms, 5 k-points): 73 s on 16 vCPUs (AMD EPYC).", "Together these used 9.6 vCPU-hours."]}}